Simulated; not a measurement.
{"formula": "Sc2VFe3", "space_group": "P6_3/mmc", "property": "magnetic ground state among collinear orders", "method": {"name": "r²SCAN", "program": "dft", "known_error": "On metals of V to Ni other than oxides and halides in our tests, it told rightly whether a magnet has a net moment or is an antiferromagnet in 82 of 96, made strong magnets' net moments 14% too large on average, and gave moments to 13 of 22 that have no magnetic order. Its competing phases and elements may have used any of our builds. Put on one zero, their energies agreed within 0.13 meV per atom in nine of ten, but about one magnetic run in fifty ended in another state."}, "notes": ["The moments are spins alone, and a site's is that within a sphere whose radius is about 0.4 of its atom's shortest bond.", "The polarisation is averaged over about 0.1 eV.", "Moments that are too large can reverse the polarisation's sign, as they do in iron.", "r²SCAN puts the magnetic metals Cr, Fe and Co too low in energy beside many of their compounds, so one that has been made can seem unstable, most of all where that element is among its competing phases.", "In our tests r²SCAN made most magnetic metals' net moments too large, a few by over half. A weak moment can be several times too large, and even a large one may not be real."], "caution": "Some of these results are doubtful; see the notes after them.", "structure": {"cell": {"a": 5.098, "c": 8.135}, "sites": [["Sc", "4f", "1/3", "2/3", 0.0646], ["V", "2a", 0, 0, 0], ["Fe", "6h", 0.8282, 0.6564, 0.25]], "relaxed_in": "r²SCAN", "starting_structure": "a calculated one from the Alexandria database"}, "values": {"magnetic_order": "ferrimagnetic", "kind_of_order_is_decided_in_this_method": true, "net_moment_μB_per_formula_unit": 2.63, "magnetisation_T": 0.33, "site_moments_μB": {"Sc": -0.55, "V": -1.9, "Fe": 2.41}, "spin_polarisation_at_fermi_level_percent": 22, "list_of_orders": [{"order": "the ground state's order (spins opposed in none of the Fe–Fe pairs at 2.47 Å, all of the Fe–V pairs at 2.54 Å and none of the Fe–Fe pairs at 4.34 Å)", "energy_meV_per_magnetic_atom": 0}, {"order": "spins opposed in 2/3 of the Fe–Fe pairs at 2.47 Å, all of the Fe–V pairs at 2.54 Å and none of the Fe–Fe pairs at 4.34 Å", "energy_meV_per_magnetic_atom": 117}, {"order": "spins opposed in none of the Fe–Fe pairs at 2.47 Å and all at 4.34 Å (no moment on V)", "energy_meV_per_magnetic_atom": 119}]}, "ground_state": {"method": "r²SCAN", "program": "dft", "energy_above_hull_meV_per_atom": 5}, "notes_on_the_results": {"notes": ["By their coarse meshes of k-points, the list's energies can be several meV off.", "Spins are parallel out to 2.47 Å, and opposed in all of the Fe–V pairs at 2.54 Å and in none of the Fe–Fe pairs at 2.63 Å.", "This is the lowest state found from 27 collinear starts. The list's distances and energies, per V or Fe atom, are from rougher runs with fewer k-points, on the structure relaxed from parallel spins. Some spins of a parallel start turned over by themselves, so there is no relaxed parallel state to compare with. The list leaves out further states, from +131 up."]}}